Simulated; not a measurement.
{"property": "core-level binding energies and their shifts (XPS)", "surface": "hydroxylated monoclinic ZrO₂(-111), with 4.5 bridging OH per nm²", "species": "SiMe3(OEt) (ethoxytrimethylsilane), adsorbed whole. Its O is bonded to 1 Zr of the surface. It accepts 1 hydrogen bond. Within the slab 1 Zr–O bond opened and 1 Zr–O bond formed.", "structure_from": "r²SCAN+rVV10 in our DFT code relaxed it, after a search with a learned potential. It's the lowest structure found in which the adsorbate stays whole, and its reactions, which may lead lower, weren't searched for. In that functional it lies at -1.07 eV from the clean slab and the free adsorbate.", "series": ["Core levels after adsorption of trimethylsilyl compounds, Me3SiX, on hydroxylated monoclinic ZrO₂(-111), with 4.5 bridging OH per nm², changing the group X", "Core levels after adsorption of SiMe3(OEt) on hydroxylated crystalline oxides, changing the oxide"], "slab": "The slab was cut from the bulk crystal, with 3 trilayers, of which the lowest is held. Water was split on it, at places that were sought with the learned potential PET-MAD and ranked in r²SCAN+rVV10. Its back has the same ending, which is held too. Here its cell has 26 H, 79 O, 36 Zr, Si and 5 C in all, on 1.33 nm², which makes 0.75 of the added species per nm². Every OH bridges two Zr, whereas half of those on the like face of HfO₂ are terminal, so the two differ in their sites as well as their cation.", "definition": "A binding energy is the energy that takes one electron out of that atom's core shell, with the other electrons relaxed and the nuclei held, as in the main line of an X-ray photoelectron spectrum (XPS). It counts from the clean face's vacuum level, with the substrate's own lines held where they are on the clean face, as spectra are aligned in practice. A measured spectrum counts from the sample's Fermi level, and so lies several eV lower, so it's the distances between the lines here, the substrate's included, that compare with one. A shift is this line less the other, so that a positive one is a higher binding energy. Its initial-state part is the change in the depth of the shell's Kohn–Sham level without a hole, and its final-state part is the rest, which is negative where the hole is better screened. Satellites, multiplets and vibrations are left out.", "method": "Plane-wave PAW DFT in VASP 6.6.1, in r²SCAN, HSE06 and PBEsol, all on that one structure, with a cutoff of 450 eV, real-space projectors, Gaussian smearing of 0.05 eV, the Γ point, and the Coulomb kernel cut off across the vacuum. The PAW files are H, O, Zr_sv, Si_GW and C. Each energy is the difference of two self-consistent total energies, with and without the hole (ΔSCF). The hole is spherical and has no spin, and the rest of the core is frozen. The runs have no spin. The electron leaves the slab. Our own classical correction turns the thin slab, with a hole in every cell, into a thick solid with one hole. It treats the hole as a charge in a layered dielectric (after Komsa and Pasquarello, Phys. Rev. Lett. 110, 095505, 2013), whose permittivity is the slab's own answer to a field in r²SCAN. With a hole the bands' fillings are held, with few or no empty bands, so VASP's warnings of too few bands and of their order are expected. The energy is minimised until a step gains under 3 meV, or for at most 16 steps (twice, if those still gain over 30), in PBEsol from the ground state's orbitals, and then in each other functional from the last one's. That aims at the state which grows out of the ground state, though where the hole pulls an empty level down, electrons can drift into it. Charges are Bader's, from critic2, and count the hole's own. They're only a rough guide to a shift, since a hole makes its atom's basin swell, and the border between two atoms of one element moves easily. So a species' gain of Bader electrons overstates what the hole draws from the slab, most of all where its atom is bonded to the surface. A bond here is a distance within about 0.4 Å of the sum of two covalent radii.", "scale": "The calculation gives only differences, so each functional is made to match one measured line of each element, which no shift depends on: Si 2p3/2 at 107.1 eV in SiH4 gas (our estimate from the 107.3 eV that Ozaki et al., 2016 give for Si 2p, which we take for the doublet's centre); O 1s at 539.9 eV in H2O gas (as given by Ozaki et al., 2016); C 1s at 290.84 eV in CH4 gas (as given by Wang and Chong, 2025); Zr 3d5/2 at 178.8 eV from the Fermi level in zirconium (as given by the X-Ray Data Booklet), with HSE06 made to match r²SCAN on ZrCl4 gas instead. ", "known_errors": "Our lab check was on OH, water and small molecules on oxides, half of them on TiO₂. r²SCAN missed 14 measured shifts between two lines of one element in one sample by 0.30 eV on average, or 11% of their mean size (HSE06 by 0.31 eV and PBEsol by 0.29 eV), and by 1.1 at most, and had the right sign in 14 of the 14 of 0.2 eV or more. It missed 4 distances between lines of unlike elements by 0.34 eV on average, or 0.16% (HSE06 by 0.26 eV and PBEsol by 0.53 eV), and by 0.5 at most. That met our own marks. It had no case like this one, with such a species on this sort of substrate, so these values' errors may be larger. A transition metal's own line in a compound is less sure: r²SCAN missed 6 measured shifts of Ti, Cr, Fe and Co between gases by 0.45 eV on average, or 18% (HSE06 by 0.30 eV). The scale of Zr is set in a metallic crystal, and carries over to other materials less well. On such scales r²SCAN's binding energies of gases were off from measurements by -0.1 to +0.1 eV for Sn, -1.2 to -0.3 eV for Ti, -1.1 to -0.3 eV for Cr, +0.3 to +0.4 eV for Fe and +0.2 to +0.9 eV for Co (at most 0.3%), and no other element was tested. A distance between such a line and another element's has that error too, and shifts between like compounds should be surer. On the molecules by which we chose the PAW files, r²SCAN's shifts differed on average from those of all-electron PySCF, whose whole core relaxes, by 0.18 eV for Si (7%; 6 molecules; 0.11 eV in the final-state part alone), 0.03 eV for O (2%; 8 molecules; 0.05 eV in the final-state part alone), 0.05 eV for C (1%; 10 molecules; 0.03 eV in the final-state part alone) and 0.05 eV for Zr (2%; 4 molecules; 0.05 eV in the final-state part alone). In tests on a few insulators and semiconductors, a line moved by 0.03 eV on average and 0.16 at most with the holes twice as far apart, at the same coverage (21 holes, in PBEsol); by 0.03 eV on average and 0.10 at most with a thicker slab (9 holes, in PBEsol); by 0.01 eV on average and 0.08 at most with a finer k-mesh (15 holes, in PBEsol); by 0.03 eV on average and 0.13 at most with a cutoff of 600 eV and exact projectors (9 holes, in r²SCAN). Between our thin slabs of one compound, the distance of the substrate's own lines from each other varies by up to about 0.4 eV (0.7 in SrTiO₃). No shift of a surface species from a free molecule was checked against measurements, and such a one also has the error of the face's vacuum level. The lines are for this coverage, and include the field of the species in the other cells. In three PBEsol tests outside metals, a quarter of the coverage moved a line by 0.14 to 0.37 eV, or 14 to 27% of the species' change to the vacuum level. A line also depends on its structure: bonds 0.02 Å shorter moved one molecule's Hf 4f by 0.22 eV.", "substrate": {"about": "Its own lines are of a hole on one atom near the clean slab's middle, which is only 5 Å under its outermost atoms, moved by their initial-state shifts to the mean of that element's atoms there.", "binding_energy_eV": {"Zr 3d5/2": {"r²SCAN": 186.1, "HSE06": 186.12, "PBEsol": 185.78}, "O 1s": {"r²SCAN": 534.66, "HSE06": 534.63, "PBEsol": 534.83}}, "standard_deviation_of_those_atoms'_levels_in_r²SCAN_eV": {"Zr": 0.05, "O": 0.22}, "electronic_permittivity_in_the_slab's_middle_in_r²SCAN": 4.9, "change_of_the_vacuum_level_from_the_clean_face's_in_r²SCAN_eV": -0.74}, "lines": [{"line": "Si 2p3/2", "atom": "Si1", "which_is": "Si in SiMe3(OEt), bonded to O and 3 C", "atoms_like_it_with_itself": 1, "bond_lengths_ang": {"O": [1.71], "C": [1.86, 1.87, 1.87]}, "height_over_the_clean_face's_outermost_heavy_atom_ang": 2.1, "binding_energy_eV": {"r²SCAN": 106.45, "HSE06": 106.51, "PBEsol": 106.37}, "shifts": [{"from": "free SiMe3(OEt)'s Si bonded to O and 3 C", "eV": {"r²SCAN": 0.21, "HSE06": 0.24, "PBEsol": 0.14}, "initial-state_part_in_r²SCAN_eV": 1.3, "final-state_part_in_r²SCAN_eV": -1.09}], "in_r²SCAN": {"bader_charge_without_and_with_the_hole_e": [2.89, 2.13], "species'_gain_of_bader_electrons_with_the_hole": 0.11, "correction_for_the_hole's_images_already_included_eV": 2.82}}, {"line": "O 1s", "atom": "O2", "which_is": "O in SiMe3(OEt), bonded to C and Si, and to Zr of the surface", "atoms_like_it_with_itself": 1, "bond_lengths_ang": {"C": [1.46], "Si": [1.71], "surface Zr": [2.5]}, "hydrogen_bonds": ["accepted from O, 2.04 Å from the H"], "height_over_the_clean_face's_outermost_heavy_atom_ang": 1.2, "binding_energy_eV": {"r²SCAN": 537.68, "HSE06": 537.68, "PBEsol": 537.73}, "shifts": [{"from": "the substrate's own line", "eV": {"r²SCAN": 3.02, "HSE06": 3.05, "PBEsol": 2.9}, "initial-state_part_in_r²SCAN_eV": 1.92, "final-state_part_in_r²SCAN_eV": 1.1}, {"from": "free SiMe3(OEt)'s O bonded to C and Si", "eV": {"r²SCAN": 0.34, "HSE06": 0.38, "PBEsol": 0.29}, "initial-state_part_in_r²SCAN_eV": 1.79, "final-state_part_in_r²SCAN_eV": -1.45}], "in_r²SCAN": {"bader_charge_without_and_with_the_hole_e": [-1.38, -0.81], "species'_gain_of_bader_electrons_with_the_hole": 0.12, "correction_for_the_hole's_images_already_included_eV": 2.73}}, {"line": "C 1s", "atom": "C3", "which_is": "C in SiMe3(OEt), bonded to 3 H and Si", "atoms_like_it_with_itself": 3, "bond_lengths_ang": {"H": [1.09, 1.09, 1.09], "Si": [1.86]}, "height_over_the_clean_face's_outermost_heavy_atom_ang": 2.1, "binding_energy_eV": {"r²SCAN": 289.53, "HSE06": 289.58, "PBEsol": 289.52}, "shifts": [{"from": "free SiMe3(OEt)'s C bonded to 3 H and Si", "eV": {"r²SCAN": -0.23, "HSE06": -0.2, "PBEsol": -0.3}, "initial-state_part_in_r²SCAN_eV": 0.91, "final-state_part_in_r²SCAN_eV": -1.14}], "in_r²SCAN": {"bader_charge_without_and_with_the_hole_e": [-0.76, -1.4], "species'_gain_of_bader_electrons_with_the_hole": 0.09, "range_of_the_like_atoms'_initial-state_shifts_from_this_one_eV": [-0.11, 0.07], "correction_for_the_hole's_images_already_included_eV": 2.81}}, {"line": "C 1s", "atom": "C4", "which_is": "C in SiMe3(OEt), bonded to 2 H, O and C", "atoms_like_it_with_itself": 1, "bond_lengths_ang": {"H": [1.09, 1.09], "O": [1.46], "C": [1.51]}, "height_over_the_clean_face's_outermost_heavy_atom_ang": 1.9, "binding_energy_eV": {"r²SCAN": 291.82, "HSE06": 291.89, "PBEsol": 291.73}, "shifts": [{"from": "free SiMe3(OEt)'s C bonded to 2 H, O and C", "eV": {"r²SCAN": -0.22, "HSE06": -0.18, "PBEsol": -0.29}, "initial-state_part_in_r²SCAN_eV": 0.97, "final-state_part_in_r²SCAN_eV": -1.19}], "in_r²SCAN": {"bader_charge_without_and_with_the_hole_e": [0.47, -0.58], "species'_gain_of_bader_electrons_with_the_hole": 0.11, "correction_for_the_hole's_images_already_included_eV": 2.78}}, {"line": "C 1s", "atom": "C5", "which_is": "C in SiMe3(OEt), bonded to 3 H and C", "atoms_like_it_with_itself": 1, "bond_lengths_ang": {"H": [1.09, 1.09, 1.09], "C": [1.51]}, "height_over_the_clean_face's_outermost_heavy_atom_ang": 2.3, "binding_energy_eV": {"r²SCAN": 290.27, "HSE06": 290.3, "PBEsol": 290.21}, "shifts": [{"from": "free SiMe3(OEt)'s C bonded to 3 H and C", "eV": {"r²SCAN": -0.25, "HSE06": -0.22, "PBEsol": -0.32}, "initial-state_part_in_r²SCAN_eV": 0.87, "final-state_part_in_r²SCAN_eV": -1.12}], "in_r²SCAN": {"bader_charge_without_and_with_the_hole_e": [0.02, -1.11], "species'_gain_of_bader_electrons_with_the_hole": 0.08, "correction_for_the_hole's_images_already_included_eV": 2.84}}, {"line": "Zr 3d5/2", "atom": "Zr6", "which_is": "surface Zr bonded to 6 O, and to O of the species", "atoms_like_it_with_itself": 1, "bond_lengths_ang": {"O": [2.02, 2.15, 2.16, 2.17, 2.24, 2.25], "species O": [2.5]}, "height_over_the_clean_face's_outermost_heavy_atom_ang": -1.3, "binding_energy_eV": {"r²SCAN": 186.52, "HSE06": 186.58, "PBEsol": 186.17}, "shifts": [{"from": "the substrate's own line", "eV": {"r²SCAN": 0.42, "HSE06": 0.46, "PBEsol": 0.39}, "initial-state_part_in_r²SCAN_eV": 0.38, "final-state_part_in_r²SCAN_eV": 0.04}], "in_r²SCAN": {"bader_charge_without_and_with_the_hole_e": [2.67, 2.71], "correction_for_the_hole's_images_already_included_eV": 2.33}}, {"line": "O 1s", "atom": "O7", "which_is": "surface O bonded to H and 2 Zr", "atoms_like_it_with_itself": 1, "bond_lengths_ang": {"H": [0.96], "Zr": [2.19, 2.36]}, "hydrogen_bonds": ["donated to O, 2.04 Å from the H"], "height_over_the_clean_face's_outermost_heavy_atom_ang": -0.3, "binding_energy_eV": {"r²SCAN": 535.53, "HSE06": 535.51, "PBEsol": 535.57}, "shifts": [{"from": "the substrate's own line", "eV": {"r²SCAN": 0.87, "HSE06": 0.88, "PBEsol": 0.74}, "initial-state_part_in_r²SCAN_eV": 0.05, "final-state_part_in_r²SCAN_eV": 0.82}], "in_r²SCAN": {"bader_charge_without_and_with_the_hole_e": [-1.32, -0.84], "correction_for_the_hole's_images_already_included_eV": 2.45}}, {"line": "Zr 3d5/2", "atom": "Zr8", "which_is": "surface Zr bonded to 8 O", "atoms_like_it_with_itself": 1, "bond_lengths_ang": {"O": "2.06 to 2.36"}, "height_over_the_clean_face's_outermost_heavy_atom_ang": -1.9, "binding_energy_eV": {"r²SCAN": 186.26, "HSE06": 186.28, "PBEsol": 185.92}, "shifts": [{"from": "the substrate's own line", "eV": {"r²SCAN": 0.16, "HSE06": 0.16, "PBEsol": 0.14}, "initial-state_part_in_r²SCAN_eV": 0.13, "final-state_part_in_r²SCAN_eV": 0.03}], "in_r²SCAN": {"bader_charge_without_and_with_the_hole_e": [2.67, 2.71], "correction_for_the_hole's_images_already_included_eV": 2.29}}], "agreement_of_the_functionals": {"shifts_whose_sign_they_agree_on": 9, "shifts_whose_sign_they_disagree_on": 0, "their_mean_span": "0.10 eV, or 15% of the shifts' mean size"}, "clean_face's_top_atoms'_binding_energies_in_r²SCAN_eV": ["O bonded to H and 2 Zr, 0.0 Å deep: 535.68", "O bonded to H and 2 Zr, 0.3 Å deep: 536.22", "Zr bonded to 7 O, 1.2 Å deep: 186.55", "O bonded to 3 Zr, 1.2 Å deep: 534.07", "Zr bonded to 6 O, 1.7 Å deep: 185.88", "O bonded to 4 Zr, 2.6 Å deep: 534.58", "Zr bonded to 7 O, 2.0 Å deep: 186.24", "O bonded to 3 Zr, 1.8 Å deep: 534.34", "O bonded to 3 Zr, 2.8 Å deep: 534.17"], "structure": {"about": "In Å, with z along the outward normal. The atoms with lines are numbered, and the rest of the species and the slab's nearest atoms follow.", "cell_ang": [[11.97, 0.0, 0.0], [-4.981, 11.115, 0.0], [0.0, 0.0, 25.0]], "atoms": ["Si1 0.00 0.00 0.00", "O2 0.33 1.44 -0.87", "C3 -1.83 -0.34 0.00", "C4 0.74 2.65 -0.17", "C5 -0.45 3.45 0.29", "Zr6 0.77 1.63 -3.32", "O7 -2.22 1.78 -2.31", "Zr8 -2.13 3.49 -3.94", "C 0.53 0.28 1.77", "H 0.26 -0.61 2.34", "H 1.61 0.41 1.87", "H 0.04 1.13 2.26", "C 0.93 -1.50 -0.62", "H 1.55 -1.94 0.16", "H 1.59 -1.22 -1.45", "H 0.23 -2.28 -0.93", "H -2.43 0.51 0.36", "H -2.21 -0.60 -0.99", "H -2.02 -1.19 0.67", "H -1.05 3.77 -0.56", "H -1.07 2.88 0.98", "H -0.10 4.35 0.81", "H 1.34 3.21 -0.89", "H 1.39 2.37 0.66", "H -1.53 1.79 -1.64", "O 1.82 0.91 -4.89", "O -3.48 1.98 -4.37", "O -0.22 3.50 -2.97", "O -0.91 1.72 -4.67", "O -0.26 -0.26 -3.05", "Zr -2.27 0.23 -3.85", "O -3.30 4.37 -2.30", "O 2.27 3.29 -3.19", "O -1.84 3.65 -6.17", "O 2.56 0.63 -2.38", "O -1.19 5.50 -4.34", "O -3.83 4.70 -4.87", "H -3.41 -2.37 -1.81", "H -3.48 3.61 -1.72", "H 3.87 -1.71 -1.69", "O 2.25 -1.71 -3.83", "Zr 0.26 -2.29 -3.67", "H 3.07 1.28 -1.87", "O -1.00 -3.80 -2.95", "O -4.12 -0.36 -3.24", "O 4.32 -2.48 -2.06", "O 1.49 -4.09 -3.24", "O -3.92 -3.01 -2.31"]}, "run_times": ["the ground state of a slab in VASP, in PBEsol and then r²SCAN and then HSE06, with its answer to a field (147 atoms): 4,022 s on 16 vCPUs (AMD EPYC).", "a core hole of a slab in VASP, in PBEsol and then r²SCAN and then HSE06, 8 runs (147 atoms): 1,839 to 3,245 s each on 16 vCPUs (AMD EPYC, Intel Xeon)."]}